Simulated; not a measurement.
{"formula": "MgSiO3", "space_group": "Pnma", "property": "orbital make-up of the electronic states", "method": {"name": "r²SCAN, with Löwdin's projections of the states", "program": "our DFT code", "known_error": "In our tests on 61 crystals, our DFT code and VASP agreed within 0.05 eV on a centre and 1 point on a share nine times in ten, but another choice of orbitals often changes a share by 10 to 60% of itself, and typically moves a centre by 0.1 eV, or by 0.3 for an early metal's d and 0.7 for a metal's p."}, "notes": ["Our DFT code projects the states on free atoms' orbitals, made orthogonal by Löwdin's method, and our own script averages over energy, so counts and shares are approximate.", "A shell's centre is the mean energy of the middle 80% of its filled states, over all its element's atoms, and its marks are the means around their 10% and 90% points. Its count includes its share of the bonds, so a formally empty shell has one too.", "What a shell has below the lowest energy that is counted, as in the 2s bands of N, O and F, is left out, so its count can be short.", "Energies are from the valence-band top, and states are counted down to −12 eV. A shell may have gaps between its marks, so its centre is a mean and needn't be a level. Weight in a distant band can pull a mark far out, and the centre too.", "The shares of the highest filled and the lowest empty state are means over any states that are degenerate with them. Those within 0.3 eV can differ, since a flatter band nearby can outweigh that state.", "The remaining notes are on the crystal's structure and ground state.", "The measured crystal that matches it was made under high pressure, and may be only metastable at normal pressure.", "A real form can lie above another if it is made at high pressure or temperature. DFT can also misrank two forms, as r²SCAN puts rutile above anatase, and hcp Co above bcc.", "The gap in r²SCAN is typically 20 to 30% too narrow, by our tests."], "caution": "Some of these results are doubtful; see the notes after them.", "values": {"filled_shells": {"Si 3p": {"electrons_per_atom": 0.9, "centre_eV": -5.56, "lower_mark_eV": -7.6, "upper_mark_eV": -3.0}, "O 2p": {"electrons_per_atom": 5.3, "centre_eV": -2.72, "lower_mark_eV": -6.5, "upper_mark_eV": -0.4}}, "shares_within_0.3_eV_of_the_valence_band_top_percent": {"O 2p": 98, "the rest": 2}, "shares_within_0.3_eV_of_the_conduction_band_bottom_percent": {"O 2p": 8, "Si 3p": 1, "the rest": 92}, "shares_of_the_highest_filled_state_percent": {"O 2p": 99, "the rest": 1}, "shares_of_the_lowest_empty_state_percent": {"O 2p": 5, "the rest": 95}}, "structure": {"cell": {"a": 4.933, "b": 6.899, "c": 4.774}, "sites": [["Mg", "4c", 0.0576, 0.25, 0.4849], ["Si", "4a", 0, 0, 0], ["O", "4c", 0.466, 0.25, 0.6034], ["O", "8d", 0.2015, 0.5534, 0.6965]], "relaxed_in": "r²SCAN", "starting_structure": "a measured one from the Crystallography Open Database"}, "ground_state": {"method": "r²SCAN", "program": "our DFT code", "energy_above_hull_meV_per_atom": 201, "magnetic_order": "none"}, "notes_on_the_results": {"notes": ["The rest of the states lies in shells that aren't named, such as most elements' outer s, or in no orbital, as between the atoms. At the conduction-band bottom it is so large that the named shells are a poor description. Most metals' empty p shells aren't projected on, so their neighbours' counts and shares take in part of that weight.", "The remaining notes are on the crystal's structure and ground state.", "The crystal lies 201 meV per atom above another structure of this formula, a measured one (COD 1548551) in space group P2_1/c."]}, "run_times": {"this_property": ["Our DFT code, r²SCAN single point with density of states (20 atoms, 120 k-points, 1,056-point k-mesh for the density of states): 15 s on 16 vCPUs (AMD EPYC)."]}}